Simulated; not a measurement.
{"formula": "Sc4N2S3", "space_group": "C2/m", "property": "effective masses", "method": {"name": "r²SCAN without spin–orbit coupling or phonons, as the bare bands' conductivity masses, averaged over each edge's carriers at 300 K", "program": "The DFT code and BoltzTraP2 26.3.1", "known_error": "In our tests against HSE06 with spin–orbit coupling, r²SCAN's mean masses were 8% off for the electrons of 12 semiconductors and 13% off for the holes of nine, which were mostly too light."}, "notes": ["A carrier's mass is the harmonic mean over directions.", "The distance to the next band is the least at one k-point, among the states within 0.1 eV of the edge.", "Coordinates of k are in the reciprocal axes of the conventional cell.", "The remaining notes are on the crystal's structure and ground state.", "The gap in r²SCAN is typically 20 to 30% too narrow, by our tests."], "structure": {"cell": {"a": 12.094, "b": 3.582, "c": 9.165, "beta": 127.75}, "sites": [["Sc", "4i", 0.2345, 0, 0.3511], ["Sc", "4i", 0.4386, 0, 0.1515], ["N", "4i", 0.3597, 0, 0.6346], ["S", "2a", 0, 0, 0], ["S", "4i", 0.1741, 0, 0.7803]], "relaxed_in": "r²SCAN", "starting_structure": "a calculated one from the Materials Project"}, "values": {"electron_mass_mₑ": 1.2, "electron_masses_by_direction_mₑ": {"along b": 0.53, "at 7° from a": 2.2, "at 7° from the normal to the ab plane": 15}, "electron_density_of_states_mass_mₑ": 2.9, "effective_density_of_conduction_states_at_300_K_per_cm3": 1.2e+20, "conduction_bottom_at": "near k = (0.8, 0, −0.8)", "distance_to_the_next_conduction_band_eV": 0.94, "hole_mass_mₑ": 0.71, "hole_masses_by_direction_mₑ": {"at 9° from the normal to the ab plane": 0.32, "along b": 1.2, "at 9° from a": 4.4}, "hole_density_of_states_mass_mₑ": 1.1, "effective_density_of_valence_states_at_300_K_per_cm3": 3e+19, "valence_top_at": "zone-boundary point k = (1, 0, −0.5)", "distance_to_the_next_valence_band_eV": 0.5}, "ground_state": {"method": "r²SCAN", "program": "dft", "energy_above_hull_meV_per_atom": 43, "magnetic_order": "none"}, "run_times": {"this_property": ["r²SCAN single point with band energies, 2 runs (9 atoms, 81 k-points): 9 s (bands at 1 k-point) and 17 s (bands at 104 k-points) on 4 vCPUs (AMD EPYC).", "r²SCAN single point with band energies, 4 runs (9 atoms, 81 k-points): from 7 s (bands at 264 k-points) to 9 s (bands at 320 k-points) on 16 vCPUs (AMD EPYC), summing to 31 s.", "BoltzTraP2, band interpolation and Boltzmann transport (9 atoms, 3 bands, 620 irreducible k-points): 9 s on 4 vCPUs (AMD EPYC).", "Together these used 11 vCPU-minutes."]}}